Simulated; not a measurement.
{"formula": "ErRhSn", "space_group": "P-62m", "property": "plasma frequency and Fermi velocity", "method": {"name": "r²SCAN", "program": "Our DFT code and BoltzTraP2 26.3.1", "known_error": "In our tests on 28 metals, its plasma frequencies missed the measured ones by 13% in the median and were mostly too high, most of all in the magnets Fe and FeSn, at 1.7 and 2.6 times the measured."}, "notes": ["BoltzTraP2 interpolated the bands from 1525 irreducible k-points. The sums over the Fermi surface are at 300 K, without spin–orbit coupling. The plasma frequency is Drude's, unscreened. All electrons are taken to have one mean free path λ, which isn't calculated. Correlations that make electrons heavier are left out.", "The remaining notes are on the crystal's structure and ground state.", "Er is calculated as trivalent, with its 4f electrons held in the core, so their moment and levels are left out. Its PAW file is pslibrary's, regenerated with an added f projector that was set by agreement with VASP.", "The ground state's values with spin–orbit coupling are our DFT code's without it, plus the changes that VASP finds in r²SCAN, since our DFT code can't add it with our PAW files that hold 4f electrons in the core."], "caution": "The crystal's structure or ground state is in some doubt; see the notes after the results.", "structure": {"cell": {"a": 7.556, "c": 3.713}, "sites": [["Er", "3f", 0.4034, 0, 0], ["Rh", "1a", 0, 0, 0], ["Rh", "2d", "1/3", "2/3", 0.5], ["Sn", "3g", 0.7347, 0, 0.5]], "relaxed_in": "r²SCAN", "starting_structure": "a measured one from the Crystallography Open Database"}, "values": {"plasma_frequency_eV": 3.39, "rms_fermi_velocity_1e5_m_per_s": 4.22, "resistivity_times_mean_free_path_1e-16_ohm_m2": 20.4, "lowest_plasma_frequency_eV": 2.91, "highest_plasma_frequency_eV": 4.19, "resistivity_times_mean_free_path_along_best_axis_1e-16_ohm_m2": 13.6, "resistivity_times_mean_free_path_along_worst_axis_1e-16_ohm_m2": 27.0}, "ground_state": {"method": "r²SCAN", "program": "our DFT code", "energy_above_hull_meV_per_atom": 0, "magnetic_order_without_4f_moments": "none"}, "notes_on_the_results": {"notes": ["The plasma frequency is 2.91 eV in the ab plane and 4.19 along c, with a root mean square of 3.39. On their own k-mesh, these sums have 0.50 states per eV and atom at the Fermi level.", "The resistivity times λ is 27.0 × 10⁻¹⁶ Ω m² in the ab plane and 13.6 along c, with a harmonic mean of 20.4.", "The remaining notes are on the crystal's structure and ground state.", "Learned potentials relaxed some other structures of this formula and put them higher, and DFT didn't calculate them, so one may still be lower."]}, "run_times": {"this_property": ["Our DFT code, r²SCAN single point with band energies (9 atoms, 297 k-points, bands at 49 k-points): 28 s on 4 vCPUs (AMD EPYC).", "Our DFT code, r²SCAN single point with band energies, 8 runs (9 atoms, 297 k-points): from 14 s (bands at 120 k-points) to 68 s (bands at 1,525 k-points) on 16 vCPUs, summing to 3.3 min.", "BoltzTraP2, band interpolation and Boltzmann transport, 5 runs (9 atoms, 6 bands): from 5 s (49 irreducible k-points) to 29 s (1,525 irreducible k-points) on 4 vCPUs (AMD EPYC), summing to 55 s.", "Together these used 59 vCPU-minutes."]}}